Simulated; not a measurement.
{"formula": "Y2RhIrGa", "space_group": "Imm2", "property": "orbital make-up of the electronic states", "method": {"name": "r²SCAN, with Löwdin's projections of the states", "program": "our DFT code", "known_error": "In our tests on 61 crystals, our DFT code and VASP agreed within 0.05 eV on a centre and 1 point on a share nine times in ten, but another choice of orbitals often changes a share by 10 to 60% of itself, and typically moves a centre by 0.1 eV, or by 0.3 for an early metal's d and 0.7 for a metal's p."}, "notes": ["Our DFT code projects the states on free atoms' orbitals, made orthogonal by Löwdin's method, and our own script averages over energy, so counts and shares are approximate.", "A shell's centre is the mean energy of the middle 80% of its filled states, over all its element's atoms, and its marks are the means around their 10% and 90% points. Its count includes its share of the bonds, so a formally empty shell has one too.", "Energies are from the Fermi level, and states are counted down to −12 eV, or −17 for Y 4d, Ga 4s and Ga 4p. A shell may have gaps between its marks, so its centre is a mean and needn't be a level. Weight in a distant band can pull a mark far out, and the centre too.", "Densities of states are of both spins, and are converged to about 5%, except beside narrow peaks and in dips. Those at the Fermi level are averaged over about 0.1 eV, so beside a steep edge they take in its tail.", "The rest of the states lies in shells that aren't named, such as most elements' outer s, or in no orbital, as between the atoms. Most metals' empty p shells aren't projected on, so their neighbours' counts and shares take in part of that weight.", "The d shell of Y is wide enough to take in part of the neighbours' states, so its weight in the filled states and at the Fermi level can be too high.", "These states are calculated without spin–orbit coupling, which would split Ir 5d."], "structure": {"cell": {"a": 4.121, "b": 8.359, "c": 5.814}, "sites": [["Y", "4d", 0, 0.3006, 0], ["Rh", "2a", 0, 0, 0.2542], ["Ir", "2a", 0, 0, 0.7362], ["Ga", "2b", 0, 0.5, 0.496]], "relaxed_in": "r²SCAN", "starting_structure": "a calculated one from the Open Quantum Materials Database"}, "values": {"filled_shells": {"Y 4d": {"electrons_per_atom": 1.9, "centre_eV": -2.63, "lower_mark_eV": -5.2, "upper_mark_eV": -0.5}, "Rh 4d": {"electrons_per_atom": 8.4, "centre_eV": -2.57, "lower_mark_eV": -4.0, "upper_mark_eV": -1.2}, "Ir 5d": {"electrons_per_atom": 8.1, "centre_eV": -2.75, "lower_mark_eV": -4.0, "upper_mark_eV": -1.3}, "Ga 4s": {"electrons_per_atom": 1.2, "centre_eV": -7.18, "lower_mark_eV": -8.2, "upper_mark_eV": -2.5}, "Ga 4p": {"electrons_per_atom": 2.2, "centre_eV": -3.23, "lower_mark_eV": -5.0, "upper_mark_eV": -0.5}}, "states_at_the_fermi_level_per_eV_per_atom": 0.5, "mean_states_per_eV_per_atom_in_ranges_from_the_fermi_level": {"−1.5 to 0 eV": 0.59, "−0.3 to 0 eV": 0.43, "0 to 0.3 eV": 0.61, "0 to 1.5 eV": 0.69}, "shares_at_the_fermi_level_percent": {"Y 4d": 39, "Ga 4p": 20, "Rh 4d": 14, "Ir 5d": 13, "Ga 4s": 2, "the rest": 12}, "states_at_the_fermi_level_per_eV_per_atom_of_its_element": {"Y 4d": 0.49, "Rh 4d": 0.35, "Ir 5d": 0.34, "Ga 4s": 0.045, "Ga 4p": 0.51}}, "ground_state": {"method": "r²SCAN", "program": "our DFT code", "energy_above_hull_meV_per_atom": 0, "magnetic_order": "none"}, "notes_on_the_results": {"notes": ["Within 1.5 eV of the Fermi level the density of states, per eV and atom and averaged over about 0.1 eV, is highest (0.90) at −1.25 eV. Within 1.5 eV of the Fermi level it is lowest (0.42) at −0.15 eV."]}, "run_times": {"this_property": ["Our DFT code, r²SCAN single point with density of states (5 atoms, 11×11×11 k-mesh, 20×20×20 k-mesh for the density of states): 46 s on 16 vCPUs (AMD EPYC)."]}}